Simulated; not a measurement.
{"formula": "K3NiNp2O9", "space_group": "P3m1", "property": "magnetic ground state among collinear orders", "method": {"name": "r²SCAN+U (U = 2.4 eV on Ni and 1 eV on Np)", "program": "dft", "known_error": "On oxides and halides with a U in our tests, it told rightly whether a magnet has a net moment or is an antiferromagnet in 158 of 184, missed measured ordered moments by 0.3 μB on average, and gave an order to 10 of 11 that really have none."}, "notes": ["The moments are spins alone, and a site's is that within a sphere whose radius is about 0.4 of its atom's shortest bond.", "A label such as Np2 counts that element's sites, in the structure's order.", "The values with spin–orbit coupling rest on a further run, with no atom moved and the spins started along c. All the others leave it out. A small change in an actinide's spin doesn't show that the coupling matters little.", "The moments on neptunium are the spins alone, without the orbital moment, which opposes the spin and is usually as large or larger. The real moments on neptunium, and their order, may be quite different, or they may vanish.", "In our tests on oxides, the gap in r²SCAN with a U missed measured ones by 0.5 eV on average, and was about as often too wide as too narrow.", "With spin–orbit coupling a gap in r²SCAN+U is usually too narrow, so it needn't be nearer the real one than the gap without.", "With a U, an order of the d orbitals can distort a crystal far more than it really does."], "caution": "Some of these results are doubtful; see the notes after them.", "values": {"magnetic_order": "antiferromagnetic", "kind_of_order_is_decided_in_this_method": true, "net_moment_μB_per_formula_unit": 0.0, "site_moments_μB": {"Ni": [1.67, -1.67], "Np2": [1.1, -1.1], "Np1": [0.14, -0.14], "O3": [0.03, -0.03]}, "with_spin_orbit": {"sizes_of_spin_moments_μB": {"Ni": 1.67, "Np": {"from": 0.13, "to": 1.02}}}, "without_it_on_the_same_k_points": {"sizes_of_spin_moments_μB": {"Ni": 1.67, "Np": {"from": 0.14, "to": 1.1}}}, "list_of_orders": [{"order": "the ground state's order (spins opposed in none of the Ni–Np2 pairs at 4.05 Å and all at 5.96 Å)", "energy_meV_per_magnetic_atom": -3.6}, {"order": "parallel spins", "energy_meV_per_magnetic_atom": 0}, {"order": "spins opposed in 1/3 of the Ni–Np2 pairs at 4.05 Å and 1/3 at 5.96 Å", "energy_meV_per_magnetic_atom": 12.9}, {"order": "spins opposed in 1/3 of the Ni–Np2 pairs at 4.05 Å and 2/3 at 5.96 Å", "energy_meV_per_magnetic_atom": 16.7}, {"order": "spins opposed in all of the Ni–Np2 pairs at 4.05 Å and all at 5.96 Å", "energy_meV_per_magnetic_atom": 47}]}, "structure": {"cell": {"a": 5.827, "c": 7.176}, "sites": [["K", "1a", 0, 0, 0], ["K", "1b", "1/3", "2/3", 0.3378], ["K", "1c", "2/3", "1/3", 0.653], ["Ni", "1a", 0, 0, 0.4911], ["Np", "1b", "1/3", "2/3", 0.8181], ["Np", "1c", "2/3", "1/3", 0.1774], ["O", "3d", 0.1713, 0.8287, 0.6661], ["O", "3d", 0.4974, 0.5026, 0.9914], ["O", "3d", 0.8314, 0.1686, 0.3281]], "relaxed_in": "r²SCAN+U (U = 2.4 eV on Ni and 1 eV on Np)", "starting_structure": "a calculated one from the Alexandria database"}, "ground_state": {"method": "r²SCAN+U", "program": "dft", "energy_above_hull_meV_per_atom": 78}, "notes_on_the_results": {"notes": ["By their coarse meshes of k-points, the list's energies can be several meV off.", "The crystal's relaxation began in space group P-3m1 with 15 atoms in the primitive cell, and didn't keep that symmetry.", "Spins are parallel out to 5.83 Å, and opposed in all of the Ni–Np2 pairs at 5.96 Å and in none at 7.10 Å. The spins form (001) layers 2.2 to 4.9 Å apart, two up and two down. The pairs that O bridges at over 140° are Ni–O–Np at 4.05 Å (179°), all parallel.", "This is the lowest state found from nine collinear starts. The list's distances and energies, per magnetic atom, are from rougher runs with fewer k-points, on the structure relaxed from parallel spins. With the full k-points, and relaxed only where that promised a gain, this state lies 3.6 meV per magnetic atom below parallel spins. Relaxing this order promised next to no gain, so its structure is the one to which the parallel start relaxed. The list leaves out further states, from +30 up. The atoms that count as magnetic here are all of the Ni and half of the Np.", "The electrons with a U may settle in several states, and this is the lowest that a search found in this cell. The orbitals with a U have less symmetry than the starting structure, and the atoms were free to follow. A run that starts from free atoms' orbitals, with high parallel spins, ends instead in a metal. That lies 15 meV per atom above the lowest state that a search of the orbitals finds, with both on a starting guess that a learned potential had relaxed and DFT hadn't."]}}